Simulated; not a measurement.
{"material": "amorphous SiO₂/largely crystalline HfO₂ with an oxide layer of 75% Ra and 25% Ta", "family": "dipole layers between amorphous silica and largely crystalline hafnia", "design": {"dopant": "Ra", "codopant": "Ta", "share": 25}, "added_cations_1e14_per_cm2": {"Ra": 5.44, "Ta": 1.81}, "method": "Learned potentials made this structure. NEP89 quenched the two films, and PET-MAD relaxed them, and then, with every mass set to 25 u, melted the middle of the stack at 5000 K, held it at 3200 K for 4.5 ps, cooled it to 1400 K in 9 ps and then to 100 K, and relaxed it. r²SCAN at 500 eV (PAW, Γ point, dipole correction) then relaxed it for up to 12 steps, towards 0.12 eV/Å. Atoms tagged 0 stayed where the potentials put them, and those tagged 2 moved as one body. The undoped stacks' and crystalline oxides' values were calculated beforehand in the DFT code, with the same PAW files. A threshold shift is the vacuum step of a blank, which is the same stack with a layer of HfO₂, less this stack's.", "check_against_measurements": "This method missed its check: for six elements, differences between mean shifts were 0.32 V off, where 0.25 was allowed and predicting no change gives 0.44. That supports a large change's direction, and not its size. The other quantities are unchecked. No measured shift was compared for Ra.", "limits": "There is no silicon channel, gate metal or fixed charge, and the layer was put at the interface by hand. The potentials have no explicit long-range electrostatics. PET-MAD's energies favour large dipoles more than r²SCAN's do, so it probably exaggerates differences between layers. The slab's free faces can set its gap. The melt's height is fixed by an assumed volume for each oxide, which the added thickness mostly repeats.", "note": "This is one small glass. Its step scatters from glass to glass by 0.6 to 1.2 V, depending on the layer, so only the mean of many is a prediction. A state's shares are as the DFT code divides it among the atoms, and another division would give other shares.", "zero_of_the_shifts": "The blank only adds HfO₂ to HfO₂, which should shift nothing, yet its vacuum step lies 0.26 ± 0.05 V from that of the stack with no layer, for an unknown cause. So the zero of these shifts is unsure by about that much, and those from the blank were mostly more negative than the measured ones.", "threshold_shift_of_all_cells_V": {"mean": -0.951, "standard_error": 0.089, "cells": 128, "mean_from_the_stack_with_no_layer": -0.686}, "r2SCAN": {"vacuum_step_hafnia_less_silica_eV": -0.331, "slab_gap_eV": 4.216, "highest_filled_state_shares": {"O": 0.95, "Si": 0.0, "Hf": 0.05, "Ra": 0.0, "Ta": 0.0}, "lowest_empty_state_shares": {"O": 0.63, "Si": 0.08, "Hf": 0.14, "Ra": 0.12, "Ta": 0.02}, "threshold_shift_V": -0.417, "largest_force_left_eV_per_angstrom": 0.071, "dopants": {"Ra": {"effective_coordination_number": 7.12, "oxygen_bond_angstrom": 2.881, "share_of_its_oxygens_on_Si": 0.2, "share_of_its_oxygens_on_Hf": 0.8}, "Ta": {"effective_coordination_number": 4.67, "oxygen_bond_angstrom": 1.909, "share_of_its_oxygens_on_Si": 0.2, "share_of_its_oxygens_on_Hf": 0.7}}, "Si_O_Si_bridges": 46, "oxygens_on_one_Si": 4, "O_O_bonds": 0}, "structure_from_the_learned_potentials": {"cell_angstrom": [10.5, 10.5, 30.0], "elements": "O Si Si O Si Si O O O O O O O O Si Si O Si O O Si O Si O O O O O O O O O Si Si Si Si O Si O O O O O O O O O Si Si Si O O Si O Si Si Si O O Si O Si O O O O O O O O Si O O O O Hf O Hf Hf O O Hf O O Hf O O O O O O O O O Hf O O O O Hf Hf O Hf Hf Hf O O Hf O Hf O O Hf Hf Hf O Hf O Hf Hf O Hf O O O O O O O O O O O O Hf O O Hf O O Hf Hf O O O Ra Ra O O O Ra O Ra O O O Ra O O Ta Ra Ta O", "tags": "0011110101001001111010101000011110000011100111111000010001011110000010012121122121112112222211121212122112222122222112121111111221211112222112121111111111111111111", "positions_angstrom": [[3.792, 8.636, 7.71], [7.759, 6.128, 5.977], [9.695, 1.131, 9.478], [5.065, 9.391, 12.293], [10.365, 8.779, 8.898], [2.076, 9.381, 10.92], [2.529, 9.743, 5.781], [4.184, 5.236, 9.942], [0.84, 8.974, 7.584], [9.583, 7.369, 9.035], [9.82, 1.981, 8.113], [0.315, 0.647, 6.093], [0.791, 8.816, 10.201], [5.934, 2.507, 5.687], [5.158, 8.145, 8.451], [5.559, 0.427, 11.867], [8.346, 3.742, 11.972], [3.185, 1.126, 9.105], [4.367, 1.511, 12.138], [5.305, 6.587, 8.069], [0.804, 0.999, 12.217], [7.894, 6.068, 7.588], [4.659, 5.207, 11.481], [7.062, 10.428, 5.641], [2.967, 2.424, 10.09], [6.581, 5.103, 5.529], [7.075, 1.338, 7.839], [5.059, 8.904, 5.404], [7.426, 7.683, 5.568], [5.251, 8.238, 10.041], [2.915, 8.077, 11.296], [6.078, 0.528, 10.342], [7.978, 3.457, 10.385], [0.003, 4.905, 6.116], [1.467, 10.311, 6.866], [2.9, 5.617, 5.91], [6.392, 8.9, 7.709], [5.436, 4.038, 5.994], [3.656, 4.098, 12.145], [4.708, 6.695, 12.207], [6.47, 3.068, 9.796], [0.161, 3.307, 5.963], [8.515, 2.015, 5.79], [6.193, 4.84, 11.711], [1.709, 10.159, 12.283], [8.575, 1.953, 10.261], [0.374, 1.117, 10.634], [7.261, 4.539, 12.919], [6.098, 1.609, 9.1], [7.073, 1.446, 6.22], [10.377, 5.223, 7.715], [4.625, 1.343, 8.418], [3.629, 8.592, 6.074], [8.673, 4.746, 9.658], [6.535, 8.962, 6.07], [9.963, 1.967, 6.492], [4.356, 5.309, 8.334], [1.829, 2.296, 12.47], [9.2, 5.596, 5.395], [3.242, 2.584, 11.686], [3.094, 10.317, 10.064], [4.496, 8.119, 11.447], [9.394, 10.087, 9.05], [1.372, 5.433, 5.442], [4.016, 4.548, 5.323], [2.956, 5.472, 7.536], [5.168, 4.098, 7.609], [2.117, 0.875, 7.939], [10.285, 0.966, 13.437], [3.246, 7.139, 5.502], [9.157, 5.873, 8.568], [6.749, 0.719, 12.894], [4.306, 7.389, 24.677], [1.325, 5.799, 20.183], [0.808, 10.203, 24.632], [4.335, 5.782, 17.624], [3.011, 10.262, 18.861], [0.808, 3.584, 23.142], [4.308, 8.835, 23.155], [2.86, 4.482, 18.473], [6.06, 4.998, 22.661], [2.622, 4.114, 20.466], [7.672, 8.954, 21.023], [4.066, 5.936, 20.361], [4.307, 3.583, 23.144], [7.812, 10.394, 15.243], [2.477, 2.156, 19.826], [6.06, 10.248, 22.671], [0.807, 4.949, 24.617], [7.805, 10.203, 24.632], [7.81, 4.95, 24.617], [2.558, 4.997, 22.661], [7.699, 3.915, 21.018], [0.561, 3.696, 17.334], [2.062, 0.318, 20.49], [7.805, 2.145, 24.673], [7.81, 5.729, 13.797], [7.805, 7.39, 24.676], [2.538, 6.051, 16.459], [6.057, 6.245, 24.247], [0.035, 1.841, 18.133], [4.306, 2.143, 24.675], [0.808, 8.837, 23.157], [9.926, 0.309, 15.397], [6.881, 0.159, 17.248], [2.558, 2.469, 22.86], [9.558, 7.722, 22.866], [7.807, 8.836, 23.156], [9.556, 10.249, 22.676], [5.875, 4.857, 20.5], [6.057, 7.722, 22.864], [2.557, 10.25, 22.673], [9.557, 6.244, 24.247], [9.556, 1.002, 24.256], [2.557, 6.245, 24.247], [1.22, 8.847, 20.982], [9.598, 4.508, 20.448], [0.807, 2.145, 24.672], [2.62, 7.407, 20.463], [6.057, 0.998, 24.254], [4.263, 8.652, 20.946], [1.086, 5.521, 17.958], [4.452, 3.47, 21.077], [9.638, 5.706, 18.885], [0.303, 0.548, 19.669], [9.024, 0.672, 17.41], [6.242, 1.371, 18.597], [9.556, 2.47, 22.862], [4.311, 10.201, 24.629], [9.23, 2.972, 19.187], [4.308, 4.949, 24.618], [6.925, 6.474, 19.999], [0.723, 3.524, 21.079], [4.825, 7.626, 18.268], [3.528, 8.944, 17.476], [9.558, 4.997, 22.66], [6.056, 2.47, 22.861], [7.806, 3.584, 23.143], [2.558, 7.723, 22.865], [7.11, 9.076, 18.448], [6.118, 8.223, 20.019], [2.557, 1.0, 24.255], [5.063, 9.936, 16.685], [0.807, 7.389, 24.676], [5.584, 4.395, 18.551], [6.391, 7.763, 14.726], [9.645, 8.453, 19.201], [0.908, 1.135, 16.415], [1.244, 6.591, 13.85], [2.121, 7.634, 18.531], [3.938, 2.095, 17.555], [8.86, 2.375, 15.1], [7.792, 4.405, 17.046], [6.569, 3.396, 13.845], [6.169, 1.848, 15.967], [10.446, 8.906, 15.386], [7.65, 1.17, 20.654], [10.492, 6.38, 16.44], [5.58, 5.75, 16.168], [7.225, 1.716, 14.486], [0.487, 4.072, 14.358], [1.239, 7.44, 15.417], [2.721, 8.645, 15.712]]}, "structure_after_r2SCAN": {"cell_angstrom": [10.5, 10.5, 30.0], "elements": "O Si Si O Si Si O O O O O O O O Si Si O Si O O Si O Si O O O O O O O O O Si Si Si Si O Si O O O O O O O O O Si Si Si O O Si O Si Si Si O O Si O Si O O O O O O O O Si O O O O Hf O Hf Hf O O Hf O O Hf O O O O O O O O O Hf O O O O Hf Hf O Hf Hf Hf O O Hf O Hf O O Hf Hf Hf O Hf O Hf Hf O Hf O O O O O O O O O O O O Hf O O Hf O O Hf Hf O O O Ra Ra O O O Ra O Ra O O O Ra O O Ta Ra Ta O", "tags": "0011110101001001111010101000011110000011100111111000010001011110000010012121122121112112222211121212122112222122222112121111111221211112222112121111111111111111111", "positions_angstrom": [[3.792, 8.636, 7.71], [7.759, 6.128, 5.977], [9.693, 1.151, 9.495], [5.152, 9.388, 12.292], [10.388, 8.785, 8.921], [2.066, 9.429, 10.978], [2.529, 9.743, 5.781], [4.181, 5.256, 9.931], [0.84, 8.974, 7.584], [9.599, 7.372, 9.022], [9.82, 1.981, 8.113], [0.315, 0.647, 6.093], [0.822, 8.812, 10.213], [5.934, 2.507, 5.687], [5.158, 8.145, 8.451], [5.588, 0.436, 11.843], [8.352, 3.742, 11.974], [3.183, 1.133, 9.114], [4.335, 1.451, 12.088], [5.305, 6.587, 8.069], [0.8, 1.118, 12.224], [7.894, 6.068, 7.588], [4.735, 5.229, 11.451], [7.062, 10.428, 5.641], [2.979, 2.451, 10.064], [6.581, 5.103, 5.529], [7.075, 1.338, 7.839], [5.059, 8.904, 5.404], [7.426, 7.683, 5.568], [5.201, 8.237, 10.035], [2.918, 8.158, 11.42], [6.083, 0.483, 10.3], [7.954, 3.47, 10.401], [0.003, 4.905, 6.116], [1.467, 10.311, 6.866], [2.9, 5.617, 5.91], [6.392, 8.9, 7.709], [5.436, 4.038, 5.994], [3.804, 4.072, 12.118], [4.718, 6.7, 12.201], [6.442, 3.062, 9.805], [0.161, 3.307, 5.963], [8.515, 2.015, 5.79], [6.314, 4.981, 11.58], [1.664, 10.249, 12.297], [8.538, 1.958, 10.234], [0.38, 1.191, 10.623], [7.26, 4.586, 12.888], [6.097, 1.6, 9.105], [7.073, 1.446, 6.22], [10.377, 5.223, 7.715], [4.625, 1.343, 8.418], [3.629, 8.592, 6.074], [8.667, 4.746, 9.646], [6.535, 8.962, 6.07], [9.963, 1.967, 6.492], [4.356, 5.309, 8.334], [1.856, 2.389, 12.444], [9.2, 5.596, 5.395], [3.277, 2.6, 11.665], [3.078, 10.324, 10.066], [4.502, 8.136, 11.475], [9.419, 10.095, 9.073], [1.372, 5.433, 5.442], [4.016, 4.548, 5.323], [2.956, 5.472, 7.536], [5.168, 4.098, 7.609], [2.117, 0.875, 7.939], [10.251, 1.165, 13.402], [3.246, 7.139, 5.502], [9.157, 5.873, 8.568], [6.776, 0.838, 12.803], [4.026, 7.428, 24.503], [1.054, 5.932, 19.996], [0.528, 10.242, 24.458], [4.041, 5.926, 17.406], [2.761, 10.358, 18.741], [0.528, 3.622, 22.968], [4.028, 8.874, 22.981], [2.578, 4.608, 18.278], [5.78, 5.037, 22.487], [2.312, 4.224, 20.25], [7.475, 8.967, 20.874], [3.776, 5.962, 20.25], [4.027, 3.621, 22.97], [7.738, 10.544, 15.16], [1.876, 2.283, 19.382], [5.78, 10.287, 22.497], [0.527, 4.988, 24.443], [7.525, 10.242, 24.458], [7.53, 4.989, 24.443], [2.278, 5.036, 22.487], [7.409, 3.943, 20.839], [0.192, 3.913, 17.107], [1.756, 0.396, 20.332], [7.525, 2.184, 24.499], [7.853, 5.713, 13.82], [7.525, 7.429, 24.502], [2.202, 6.03, 16.19], [5.777, 6.284, 24.073], [0.023, 2.063, 18.125], [4.026, 2.182, 24.501], [0.528, 8.876, 22.984], [9.863, 0.54, 15.407], [6.789, 0.303, 17.196], [2.278, 2.507, 22.686], [9.278, 7.761, 22.692], [7.527, 8.875, 22.982], [9.276, 10.288, 22.502], [5.584, 4.856, 20.296], [5.777, 7.761, 22.69], [2.277, 10.288, 22.499], [9.277, 6.282, 24.073], [9.276, 1.04, 24.082], [2.277, 6.284, 24.073], [1.005, 8.93, 20.773], [9.281, 4.63, 20.287], [0.527, 2.184, 24.498], [2.411, 7.493, 20.262], [5.777, 1.036, 24.08], [4.057, 8.695, 20.772], [0.789, 5.66, 17.785], [4.095, 3.48, 20.865], [9.337, 5.83, 18.745], [-0.023, 0.585, 19.618], [8.964, 0.796, 17.341], [6.089, 1.415, 18.565], [9.276, 2.509, 22.688], [4.031, 10.24, 24.455], [9.066, 3.099, 19.04], [4.028, 4.988, 24.444], [6.616, 6.499, 19.9], [0.439, 3.659, 20.929], [4.668, 7.727, 18.102], [3.453, 9.118, 17.338], [9.278, 5.036, 22.486], [5.776, 2.508, 22.687], [7.526, 3.623, 22.969], [2.278, 7.762, 22.691], [6.966, 9.137, 18.277], [5.943, 8.291, 19.859], [2.277, 1.039, 24.081], [4.968, 10.103, 16.552], [0.527, 7.428, 24.502], [5.288, 4.546, 18.327], [6.331, 7.897, 14.676], [9.506, 8.583, 18.879], [0.866, 1.38, 16.38], [0.94, 6.81, 13.707], [2.051, 7.66, 18.294], [3.815, 2.233, 17.427], [8.762, 2.56, 15.01], [7.606, 4.56, 16.862], [6.415, 3.485, 13.717], [6.12, 2.037, 15.939], [10.501, 9.201, 15.344], [7.726, 1.15, 20.533], [10.253, 6.762, 16.41], [5.259, 5.932, 15.944], [7.154, 1.835, 14.446], [0.311, 4.251, 14.269], [1.117, 7.589, 15.301], [2.738, 8.624, 15.587]]}, "run_times": ["melt and quench of 2 cells with the learned potential PET-MAD, 64 runs (163 atoms): 2,093 to 5,482 s each on 4 vCPUs (AMD EPYC, Intel Xeon).", "r²SCAN relaxation, 128 runs (163 atoms): 359 to 2,235 s each on 16 vCPUs (AMD EPYC, Intel Xeon).", "HSE06 single point, 4 runs (163 atoms): 521 to 1,198 s each on 16 vCPUs (AMD EPYC, Intel Xeon)."]}